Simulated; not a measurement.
{"formula": "Sc2IrGe3", "space_group": "Cm", "property": "orbital make-up of the electronic states", "method": {"name": "r²SCAN, with Löwdin's projections of the states", "program": "our DFT code", "known_error": "In our tests on 61 crystals, our DFT code and VASP agreed within 0.05 eV on a centre and 1 point on a share nine times in ten, but another choice of orbitals often changes a share by 10 to 60% of itself, and typically moves a centre by 0.1 eV, or by 0.3 for an early metal's d and 0.7 for a metal's p."}, "notes": ["Our DFT code projects the states on free atoms' orbitals, made orthogonal by Löwdin's method, and our own script averages over energy, so counts and shares are approximate.", "A shell's centre is the mean energy of the middle 80% of its filled states, over all its element's atoms, and its marks are the means around their 10% and 90% points. Its count includes its share of the bonds, so a formally empty shell has one too.", "Energies are from the Fermi level, and states are counted down to −12 eV, or −17 for Sc 3d, Ge 4s and Ge 4p. A shell may have gaps between its marks, so its centre is a mean and needn't be a level. Weight in a distant band can pull a mark far out, and the centre too.", "Densities of states are of both spins, and are converged to about 5%, except beside narrow peaks and in dips. Those at the Fermi level are averaged over about 0.1 eV, so beside a steep edge they take in its tail.", "The rest of the states lies in shells that aren't named, such as most elements' outer s, or in no orbital, as between the atoms. Most metals' empty p shells aren't projected on, so their neighbours' counts and shares take in part of that weight.", "The d shell of Sc is wide enough to take in part of the neighbours' states, so its weight in the filled states and at the Fermi level can be too high.", "These states are calculated without spin–orbit coupling, which would split Ir 5d."], "structure": {"cell": {"a": 9.837, "b": 4.254, "c": 6.552, "beta": 129.26}, "sites": [["Sc", "2a", 0, 0, 0], ["Sc", "2a", 0.1154, 0, 0.6127], ["Ir", "2a", 0.3793, 0, 0.5763], ["Ge", "2a", 0.3907, 0, 0.2047], ["Ge", "2a", 0.6868, 0, 0.9516], ["Ge", "2a", 0.7273, 0, 0.4026]], "relaxed_in": "r²SCAN", "starting_structure": "a calculated one from the Alexandria database"}, "values": {"filled_shells": {"Sc 3d": {"electrons_per_atom": 1.9, "centre_eV": -2.12, "lower_mark_eV": -6.8, "upper_mark_eV": -0.3}, "Ir 5d": {"electrons_per_atom": 8.1, "centre_eV": -3.3, "lower_mark_eV": -5.3, "upper_mark_eV": -1.4}, "Ge 4s": {"electrons_per_atom": 1.4, "centre_eV": -9.15, "lower_mark_eV": -11.7, "upper_mark_eV": -3.3}, "Ge 4p": {"electrons_per_atom": 2.9, "centre_eV": -3.84, "lower_mark_eV": -7.9, "upper_mark_eV": -0.9}}, "states_at_the_fermi_level_per_eV_per_atom": 0.49, "mean_states_per_eV_per_atom_in_ranges_from_the_fermi_level": {"−1.5 to 0 eV": 0.51, "−0.3 to 0 eV": 0.5, "0 to 0.3 eV": 0.42, "0 to 1.5 eV": 0.49}, "shares_at_the_fermi_level_percent": {"Sc 3d": 49, "Ge 4p": 27, "Ir 5d": 12, "Ge 4s": 5, "the rest": 7}, "states_at_the_fermi_level_per_eV_per_atom_of_its_element": {"Sc 3d": 0.72, "Ir 5d": 0.36, "Ge 4s": 0.046, "Ge 4p": 0.27}}, "ground_state": {"method": "r²SCAN", "program": "our DFT code", "energy_above_hull_meV_per_atom": 105, "magnetic_order": "none"}, "notes_on_the_results": {"notes": ["Within 1.5 eV of the Fermi level the density of states, per eV and atom and averaged over about 0.1 eV, is highest (0.66) at −0.80 eV. Within 1.5 eV of the Fermi level it is lowest (0.32) at +0.30 eV."]}, "run_times": {"this_property": ["Our DFT code, r²SCAN single point with density of states (6 atoms, 10×10×10 k-mesh, 18×18×18 k-mesh for the density of states): 1.8 min on 16 vCPUs (Intel Xeon)."]}}